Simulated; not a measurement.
{"formula": "Ca10Pt7Ge3", "space_group": "P6_3/mcm", "property": "orbital make-up of the electronic states", "method": {"name": "r²SCAN, with Löwdin's projections of the states", "program": "our DFT code", "known_error": "In our tests on 61 crystals, our DFT code and VASP agreed within 0.05 eV on a centre and 1 point on a share nine times in ten, but another choice of orbitals often changes a share by 10 to 60% of itself, and typically moves a centre by 0.1 eV, or by 0.3 for an early metal's d and 0.7 for a metal's p."}, "notes": ["Our DFT code projects the states on free atoms' orbitals, made orthogonal by Löwdin's method, and our own script averages over energy, so counts and shares are approximate.", "A shell's centre is the mean energy of the middle 80% of its filled states, over all its element's atoms, and its marks are the means around their 10% and 90% points. Its count includes its share of the bonds, so a formally empty shell has one too.", "Energies are from the Fermi level, and states are counted down to −12 eV, or −17 for Ge 4s and Ge 4p. A shell may have gaps between its marks, so its centre is a mean and needn't be a level. Weight in a distant band can pull a mark far out, and the centre too.", "Densities of states are of both spins, and are converged to about 5%, except beside narrow peaks and in dips. Those at the Fermi level are averaged over about 0.1 eV, so beside a steep edge they take in its tail.", "The rest of the states lies in shells that aren't named, such as most elements' outer s, or in no orbital, as between the atoms. Most metals' empty p shells aren't projected on, so their neighbours' counts and shares take in part of that weight.", "The empty d shell of Ca is projected on for the shares, and not for the counts.", "The d shell of Ca is wide enough to take in part of the neighbours' states, so its weight at the Fermi level can be too high.", "These states are calculated without spin–orbit coupling, which would split Pt 5d."], "caution": "The crystal's structure or ground state is in some doubt; see the notes after the results.", "structure": {"cell": {"a": 8.792, "c": 13.955}, "sites": [["Ca", "4c", "1/3", "2/3", 0.25], ["Ca", "4d", "1/3", "2/3", 0], ["Ca", "12k", 0.2561, 0, 0.1085], ["Pt", "2a", 0, 0, 0.25], ["Pt", "12k", 0.4151, 0, 0.5906], ["Ge", "6g", 0.7065, 0, 0.25]], "relaxed_in": "r²SCAN", "starting_structure": "a measured one from the Crystallography Open Database"}, "values": {"filled_shells": {"Pt 5d": {"electrons_per_atom": 9.4, "centre_eV": -3.15, "lower_mark_eV": -4.1, "upper_mark_eV": -2.3}, "Ge 4s": {"electrons_per_atom": 1.6, "centre_eV": -8.8, "lower_mark_eV": -9.7, "upper_mark_eV": -2.9}, "Ge 4p": {"electrons_per_atom": 3.6, "centre_eV": -2.78, "lower_mark_eV": -5.1, "upper_mark_eV": -0.4}}, "states_at_the_fermi_level_per_eV_per_atom": 0.18, "mean_states_per_eV_per_atom_in_ranges_from_the_fermi_level": {"−1.5 to 0 eV": 0.42, "−0.3 to 0 eV": 0.43, "0 to 0.3 eV": 0.19, "0 to 1.5 eV": 0.56}, "shares_at_the_fermi_level_percent": {"Ca 3d": 30, "Ge 4p": 23, "Pt 5d": 16, "Ge 4s": 1, "the rest": 29}, "states_at_the_fermi_level_per_eV_per_atom_of_its_element": {"Ca 3d": 0.11, "Pt 5d": 0.084, "Ge 4s": 0.01, "Ge 4p": 0.28}}, "ground_state": {"method": "r²SCAN", "program": "our DFT code", "energy_above_hull_meV_per_atom": 0, "magnetic_order": "none"}, "notes_on_the_results": {"notes": ["Within 1.5 eV of the Fermi level the density of states, per eV and atom and averaged over about 0.1 eV, is highest (0.97) at the upper end of that range. Within 1.5 eV of the Fermi level it is lowest (0.15) at +0.05 eV.", "The remaining notes are on the crystal's structure and ground state.", "The ground state's bands, in r²SCAN, touch or overlap only slightly, and that functional can close a real gap.", "Spin–orbit coupling takes the ground state's density of states at the Fermi level from 0.18 to 0.22 per eV per atom."]}, "run_times": {"this_property": ["Our DFT code, r²SCAN single point with density of states, 2 runs (40 atoms, 75 k-points, 405-point k-mesh for the density of states): 1.9 to 2.2 min each on 16 vCPUs (AMD EPYC).", "Of these, the runs added for the analysis of the shells (methods run: r²SCAN) used 30 vCPU-minutes.", "Of these, the runs added for the analysis of the Fermi level (methods run: r²SCAN) used 35 vCPU-minutes.", "A calculation may also rest on runs that weren't added for it."]}}